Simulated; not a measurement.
{"formula": "CaYGa3O7", "space_group": "Cmm2", "property": "second-order optical susceptibility", "method": {"name": "r²SCAN perturbation theory to third order, for the electrons at low frequency with the ions held", "program": "The DFT code, with our own scripts for the figures over directions", "known_error": "In our tests on 17 crystals with gaps over 1.5 eV in r²SCAN, a main entry was typically 15% from the one measured with infrared light and at worst 3 times it, in NaNO₂, and small entries were far rougher."}, "notes": ["The response has local fields but no excitons, and keeps r²SCAN's own gap, which is about 3.9 eV on its k-mesh, though a mesh can miss the band edges.", "d is half of χ⁽²⁾, in Voigt's notation with x, y and z along a, b and c. Symmetry, and Kleinman's at low frequency, gives the entries that aren't listed, and all change sign in the inverted crystal.", "A powder's d is Kurtz and Perry's root mean square over orientations, which ignores phase matching. The largest d is a size, without its sign.", "Miller's ratio is the powder's d over the cube of the mean linear susceptibility.", "The remaining notes are on the crystal's structure and ground state.", "The gap in r²SCAN is typically 20 to 30% too narrow, by our tests."], "caution": "Some of these results are doubtful; see the notes after them.", "values": {"powder_d_pm_per_V": 0.29, "largest_d_with_pump_and_harmonic_polarised_alike_pm_per_V": 0.5, "light_polarised_for_that_d": "at θ = 56° from z and φ = 90° from x", "d_pm_per_V": {"d32": 0.45, "d31": -0.13, "d33": -0.13}, "refractive_indices_for_light_polarised": {"along a": 1.857, "along b": 1.824, "along c": 1.853}, "miller_ratio_pm_per_V": 0.021}, "structure": {"cell": {"a": 11.045, "b": 11.114, "c": 5.171}, "sites": [["Ca", "4e", 0, 0.1597, 0], ["Y", "4d", 0.34, 0, 0.0342], ["Ga", "4c", 0.25, 0.25, 0.5185], ["Ga", "4d", 0.1468, 0, 0.4797], ["Ga", "4e", 0, 0.3559, 0.5549], ["O", "2a", 0, 0, 0.3177], ["O", "2b", 0, 0.5, 0.7343], ["O", "4d", 0.1522, 0, 0.8262], ["O", "4e", 0, 0.3708, 0.2077], ["O", "8f", 0.1248, 0.2853, 0.734], ["O", "8f", 0.2253, 0.1222, 0.3011]], "relaxed_in": "r²SCAN", "starting_structure": "a calculated one from the Materials Project"}, "ground_state": {"method": "r²SCAN", "program": "dft", "energy_above_hull_meV_per_atom": 57, "magnetic_order": "none"}, "notes_on_the_results": {"notes": ["A vibration at Γ is imaginary, at 72i cm⁻¹, so in r²SCAN the crystal would distort, unless zero-point motion or heat holds it. The values are for the structure as it stands."]}, "run_times": {"this_property": ["r²SCAN DFPT Raman tensors and χ⁽²⁾ with their ground state (24 atoms, 12 k-points, 45-point k-mesh for the density and further k-points of its own for the field's response): 4.5 min on 16 vCPUs (Intel Xeon)."]}}